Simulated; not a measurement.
{"formula": "Mg2ZnF6", "space_group": "P-3m1", "property": "electric field gradients and quadrupole couplings", "method": {"name": "r²SCAN", "program": "dft", "known_error": "In our tests on 74 crystals, 83 quadrupole couplings of various elements lay typically 10% from the measured ones, and within 25% four times in five, though small ones can be far off."}, "notes": ["The gradients are for atoms at rest. Vzz is the tensor's principal value of largest size. A coupling is the size of eQVzz/h, for the isotope's tabulated quadrupole moment Q (Stone, IAEA, INDC(NDS)-0833, 2021). A site's number counts its element's sites in the structure's order.", "The remaining notes are on the crystal's structure and ground state.", "The gap of a halide in r²SCAN is typically 25 to 35% too narrow, by our tests."], "caution": "Some of these results are doubtful; see the notes after them.", "values": {"sites": {"Mg": {"Vzz_1e21_V_per_m2": 0.97, "asymmetry": 0.15, "isotope": "25Mg", "quadrupole_coupling_size_MHz": 4.67, "highest_NQR_line_MHz": 1.39}, "Zn1": {"Vzz_1e21_V_per_m2": 4.21, "asymmetry": 0.0, "Vzz_axis": "along c", "isotope": "67Zn", "quadrupole_coupling_size_MHz": 12.4, "highest_NQR_line_MHz": 3.72}, "Zn2": {"Vzz_1e21_V_per_m2": 0.97, "asymmetry": 0.0, "Vzz_axis": "along c", "isotope": "67Zn", "quadrupole_coupling_size_MHz": 2.87, "highest_NQR_line_MHz": 0.86}, "F1": {"Vzz_1e21_V_per_m2": -3.55, "asymmetry": 0.93}, "F2": {"Vzz_1e21_V_per_m2": -6.41, "asymmetry": 0.89}, "F3": {"Vzz_1e21_V_per_m2": 6.5, "asymmetry": 0.91}}}, "structure": {"cell": {"a": 8.958, "c": 4.358}, "sites": [["Mg", "6g", 0.3389, 0, 0], ["Zn", "1a", 0, 0, 0], ["Zn", "2d", "1/3", "2/3", 0.4975], ["F", "6i", 0.1155, 0.8845, 0.7831], ["F", "6i", 0.2225, 0.7775, 0.2415], ["F", "6i", 0.4454, 0.5546, 0.7607]], "relaxed_in": "r²SCAN", "starting_structure": "a calculated one from the Alexandria database"}, "ground_state": {"method": "r²SCAN", "program": "dft", "energy_above_hull_meV_per_atom": 72, "magnetic_order": "none"}, "notes_on_the_results": {"notes": ["Where the asymmetry is near 1, Vzz's sign and axis say little."]}, "run_times": {"this_property": ["r²SCAN single point with electric field gradients (27 atoms, 180 k-points): 6 s on 16 vCPUs (AMD EPYC)."]}}